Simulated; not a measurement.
{"formula": "Rb2Sn(OH)6", "space_group": "R-3", "property": "effective masses", "method": {"name": "r²SCAN without spin–orbit coupling or phonons, as the bare bands' conductivity masses, averaged over each edge's carriers at 300 K", "program": "The DFT code and BoltzTraP2 26.3.1", "known_error": "We have no test on bands as narrow as its holes', whose masses depend strongly on the functional, and whose real carriers often hop as small polarons, while in our tests the electrons' masses of 12 semiconductors were 8% off HSE06's."}, "notes": ["A carrier's mass is the harmonic mean over directions.", "The distance to the next band is the least at one k-point, among the states within 0.1 eV of the edge.", "Coordinates of k are in the reciprocal axes of the conventional cell.", "The remaining notes are on the crystal's structure and ground state.", "The gap in r²SCAN is typically 20 to 30% too narrow, by our tests."], "values": {"electron_mass_mₑ": 0.43, "electron_masses_by_direction_mₑ": {"in the ab plane": 0.44, "along c": 0.42}, "electron_density_of_states_mass_mₑ": 0.43, "effective_density_of_conduction_states_at_300_K_per_cm3": 7e+18, "conduction_bottom_at": "Γ", "distance_to_the_next_conduction_band_eV": 3.43, "hole_mass_mₑ": 10, "hole_masses_by_direction_mₑ": {"in the ab plane": 16, "along c": 6.0}, "hole_density_of_states_mass_mₑ": 21, "effective_density_of_valence_states_at_300_K_per_cm3": 2.4e+21, "valence_top_at": "near k = (0.23, −0.06, 0.3)", "distance_to_the_next_valence_band_eV": 0.0}, "structure": {"cell": {"a": 6.793, "c": 12.818}, "sites": [["Rb", "6c", 0, 0, 0.291], ["Sn", "3a", 0, 0, 0], ["O", "18f", 0.0506, 0.4715, 0.7597], ["H", "18f", 0.0148, 0.5698, 0.8011]], "relaxed_in": "r²SCAN", "starting_structure": "a calculated one, made by putting other elements into a structure from the Materials Project or the Crystallography Open Database and relaxing it with the learned potential PET-OMat"}, "ground_state": {"method": "r²SCAN", "program": "dft", "energy_above_hull_meV_per_atom": 0, "magnetic_order": "none"}, "notes_on_the_results": {"notes": ["The valence band comes within 0.02 eV of its top at Γ too."]}, "run_times": {"this_property": ["r²SCAN single point with band energies, 2 runs (15 atoms, 4×4×4 k-mesh): 6 s (bands at 1 k-point) and 15 s (bands at 60 k-points) on 4 vCPUs (Intel Xeon).", "r²SCAN single point with band energies, 4 runs (15 atoms, 4×4×4 k-mesh): from 4 s (bands at 294 k-points) to 10 s (bands at 99 k-points) on 16 vCPUs, summing to 28 s.", "BoltzTraP2, band interpolation and Boltzmann transport (15 atoms, 8 bands, 425 irreducible k-points): 6 s on 4 vCPUs (AMD EPYC).", "Together these used 9.3 vCPU-minutes."]}}